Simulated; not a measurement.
{"formula": "NaCaTmF6", "space_group": "P3", "property": "effective masses", "method": {"name": "r²SCAN without spin–orbit coupling or phonons, as the bare bands' conductivity masses, averaged over each edge's carriers at 300 K", "program": "Our DFT code and BoltzTraP2 26.3.1"}, "notes": ["A carrier's mass is the harmonic mean over directions.", "The distance to the next band is the least at one k-point, among the states within 0.1 eV of the edge.", "Real 4f levels, which are left out, can lie within the gap, and then take the place of a band edge.", "Coordinates of k are in the reciprocal axes of the conventional cell.", "The remaining notes are on the crystal's structure and ground state.", "Tm is calculated as trivalent, with its 4f electrons held in the core, so their moment and levels are left out. Its PAW file is pslibrary's, regenerated with an added f projector that was set by agreement with VASP.", "Tm's empty 4f level may really lie below the conduction band, and narrow the gap.", "The gap in r²SCAN is usually too narrow, unless a real 4f level lies inside it."], "caution": "Some of these results are doubtful; see the notes after them.", "values": {"electron_mass_mₑ": 0.58, "electron_masses_by_direction_mₑ": {"in the ab plane": 0.56, "along c": 0.6}, "electron_density_of_states_mass_mₑ": 0.57, "effective_density_of_conduction_states_at_300_K_per_cm3": 1.1e+19, "conduction_bottom_at": "Γ", "distance_to_the_next_conduction_band_eV": 0.89, "hole_mass_mₑ": 8.5, "hole_masses_by_direction_mₑ": {"in the ab plane": 11, "along c": 5.7}, "hole_density_of_states_mass_mₑ": 23, "effective_density_of_valence_states_at_300_K_per_cm3": 2.8e+21, "valence_top_at": "near k = (0.51, −0.02, 0.36)", "distance_to_the_next_valence_band_eV": 0.01}, "structure": {"cell": {"a": 5.923, "c": 3.486}, "sites": [["Na", "1a", 0, 0, 0], ["Ca", "1b", "1/3", "2/3", 0.2189], ["Tm", "1c", "2/3", "1/3", 0.7081], ["F", "3d", 0.0669, 0.6846, 0.7148], ["F", "3d", 0.4026, 0.0966, 0.2106]], "relaxed_in": "r²SCAN", "starting_structure": "a calculated one, made by putting other elements into a structure from the Materials Project or the Crystallography Open Database and relaxing it with the learned potential PET-OMat"}, "ground_state": {"method": "r²SCAN", "program": "our DFT code", "energy_above_hull_meV_per_atom": 0, "magnetic_order_without_4f_moments": "none"}, "notes_on_the_results": {"on_the_method": {"known_error": "We have no test on bands as narrow as its holes', whose masses depend strongly on the functional, and whose real carriers often hop as small polarons."}}, "run_times": {"this_property": ["Our DFT code, r²SCAN single point with band energies, 2 runs (9 atoms, 112 k-points): 11 s (bands at 1 k-point) and 23 s (bands at 92 k-points) on 4 vCPUs (Intel Xeon).", "Our DFT code, r²SCAN single point with band energies, 4 runs (9 atoms, 112 k-points): from 9 s (bands at 257 k-points) to 31 s (bands at 320 k-points) on 16 vCPUs (Intel Xeon), summing to 60 s.", "BoltzTraP2, band interpolation and Boltzmann transport (9 atoms, 6 bands, 598 irreducible k-points): 11 s on 4 vCPUs (Intel Xeon).", "Together these used 19 vCPU-minutes."]}}